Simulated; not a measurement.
{"formula": "Ca2Ir2Sn2B", "space_group": "C2/m", "property": "electric field gradients and quadrupole couplings", "method": {"name": "r²SCAN", "program": "dft", "known_error": "These runs use's own PAW data, which differ from the ground state's."}, "notes": ["The gradients are for atoms at rest. Vzz is the tensor's principal value of largest size. A coupling is the size of eQVzz/h, for the isotope's tabulated quadrupole moment Q (Stone, IAEA, INDC(NDS)-0833, 2021).", "Spin–orbit coupling is left out, which can move the gradients at and beside Ir and Sn. In our tests it moved some heavy elements' by next to nothing, and Bi's in Bi₂Se₃ by over half."], "caution": "Some of these results are doubtful; see the notes after them.", "structure": {"cell": {"a": 11.658, "b": 4.448, "c": 7.443, "beta": 129.03}, "sites": [["Ca", "4i", 0.4472, 0, 0.7208], ["Ir", "4i", 0.1938, 0, 0.0884], ["Sn", "4i", 0.1621, 0, 0.7048], ["B", "2a", 0, 0, 0]], "relaxed_in": "r²SCAN", "starting_structure": "a guess, made by putting other elements into a known structure and scaling its cell"}, "values": {"sites": {"Ca": {"Vzz_1e21_V_per_m2": 1.1, "asymmetry": 0.29, "isotope": "43Ca", "quadrupole_coupling_size_MHz": 1.08, "highest_NQR_line_MHz": 0.23}, "Ir": {"Vzz_1e21_V_per_m2": 5.74, "asymmetry": 0.22, "Vzz_axis": "at 61° to its shortest bond (to B)", "isotope": "191Ir", "quadrupole_coupling_size_MHz": 113, "highest_NQR_line_MHz": 57.1}, "Sn": {"Vzz_1e21_V_per_m2": 15.6, "asymmetry": 0.72}, "B": {"Vzz_1e21_V_per_m2": -2.52, "asymmetry": 0.2, "isotope": "11B", "quadrupole_coupling_size_MHz": 2.48, "highest_NQR_line_MHz": 1.25}}}, "ground_state": {"method": "r²SCAN", "program": "dft", "energy_above_hull_meV_per_atom": 38, "magnetic_order": "none"}, "notes_on_the_results": {"notes": ["By Löwdin's projections in the DFT code, Ir's d orbitals hold 8.07 electrons, and dxy + dx²−y² − (dxz + dyz)/2 − dz² is +0.01, with z along the axis of Vzz. These counts move charge from anions to cations, so they compare only between sites with like neighbours, and to about 0.03 electron. A positive imbalance makes Vzz more positive, but uneven p orbitals, which aren't counted, often outweigh it.", "The gradient at Ir is less sure than the known error says.", "At Ca, Sn and B, a coarser mesh of k-points may change the gradient by up to a quarter, or by 0.04 × 10²¹ V/m² where it is small."]}, "run_times": {"this_property": ["r²SCAN single point with electric field gradients (7 atoms, 2,592 k-points): 2.1 min on 4 vCPUs (Intel Xeon).", "r²SCAN single point with electric field gradients on a coarser k-mesh as a check (7 atoms, 1,215 k-points): 1.8 min on 4 vCPUs (Intel Xeon).", "r²SCAN single point (7 atoms, 576 k-points): 36 s on 4 vCPUs (AMD EPYC).", "Together these used 18 vCPU-minutes."]}}